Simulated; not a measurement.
{"formula": "Ba2FeN2", "space_group": "C2/m", "property": "altermagnetism and spin splitting", "method": {"name": "r²SCAN", "program": "dft", "known_error": "Its classing of a given order agreed with a second analysis for all 137 antiferromagnets in our tests, so it is as sure as the calculated order and structure."}, "notes": ["The remaining notes are on the crystal's structure and ground state.", "r²SCAN can choose the wrong magnetic order, or give one to a crystal that really has none.", "r²SCAN puts the magnetic metals Cr, Fe and Co too low in energy beside many of their compounds, so this crystal's energy above the hull may be too high."], "caution": "The crystal's structure or ground state is in some doubt; see the notes after the results.", "values": {"is_altermagnet": false, "largest_spin_moment_within_a_sphere_μB": 2.46}, "structure": {"cell": {"a": 11.953, "b": 5.692, "c": 7.747, "beta": 126.61}, "sites": [["Ba", "4i", 0.0596, 0, 0.2939], ["Ba", "4i", 0.3147, 0, 0.9107], ["Fe", "4i", 0.3755, 0, 0.3698], ["N", "4i", 0.1929, 0, 0.1187], ["N", "4i", 0.4824, 0, 0.6699]], "relaxed_in": "r²SCAN", "starting_structure": "a calculated one from the Alexandria database"}, "ground_state": {"method": "r²SCAN", "program": "dft", "energy_above_hull_meV_per_atom": 43, "magnetic_order": "antiferromagnetic"}, "notes_on_the_results": {"notes": ["In the calculated order, spins are opposed in all of the Fe–Fe pairs at 2.40 Å. The real crystal's pattern can be another.", "It isn't an altermagnet, since an inversion takes one spin's atoms to the other's, which makes the two spins' bands the same at every k-point. None of the orders that were searched is one.", "The remaining notes are on the crystal's structure and ground state.", "Calculated moments can open a gap as narrow as this crystal's in one that is really a metal, as r²SCAN's do in TaSe₂, though a real gap may also be wider."]}}